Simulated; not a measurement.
{"formula": "MnSO4·H2O", "space_group": "C2/c", "property": "infrared spectrum", "method": {"name": "r²SCAN+U (U = 1.7 eV on Mn), from the harmonic vibrations at Γ and the Born charges, with those charges from Berry phases, and with the electronic permittivity in HSE06", "program": "dft", "known_error": "In our tests of r²SCAN on 200 measured infrared and Raman lines of 41 crystals, half of the frequencies were within 1.6% and nine in ten within 7%, soft ones worst, but no intensity was compared with a measurement; none of those tests was on a magnet."}, "notes": ["In our tests HSE06's electronic permittivity was 5% below the measured one in MnO, and 7 to 25% below PBEsol+U's in four oxides.", "By symmetry, the optical modes are 11Ag + 13Bg, seen in Raman spectra alone; and 13Au + 14Bu, seen in infrared spectra alone.", "Only a few kinds of bond are examined in naming a mode's motion, so it may also stretch others.", "The lines are at their harmonic, transverse frequencies. Stability away from Γ wasn't calculated. Intensities are areas, averaged over directions and for a mole of the formula as it's written. A relative one has the largest as 100, and is null where symmetry forbids the line. Brackets give the direction of the field that is absorbed. Only the main shares of the kinetic energy are given.", "Harmonic stretches of bonds to H lie several per cent above the real ones.", "The remaining notes are on the crystal's structure and ground state.", "In our tests on oxides of divalent Mn or Ni, the gap in r²SCAN with a U was mostly too narrow, by up to 1.8 eV.", "r²SCAN+U can choose the wrong magnetic order, or give one to a crystal that really has none."], "structure": {"cell": {"a": 6.924, "b": 7.915, "c": 7.806, "beta": 115.56}, "sites": [["Mn", "4c", 0.25, 0.25, 0], ["H", "8f", 0.09, 0.0341, 0.7111], ["S", "4e", 0, 0.4107, 0.25], ["O", "4e", 0, 0.8935, 0.25], ["O", "8f", 0.0186, 0.3047, 0.1032], ["O", "8f", 0.193, 0.4791, 0.8365]], "relaxed_in": "r²SCAN+U (U = 1.7 eV on Mn)", "starting_structure": "a measured one from the Crystallography Open Database"}, "values": {"infrared_active_lines": 27, "strongest_line_cm-1": 3352, "its_intensity_km_per_mol": 2448, "total_intensity_km_per_mol": 7714, "highest_polar_longitudinal_frequency_cm-1": 3426, "lines": [{"frequency_cm-1": 54, "symmetry": "Bg", "relative_intensity": null, "raman_active": true, "kinetic_energy": "O 90%", "motion": "turns SO₄ groups"}, {"frequency_cm-1": 86, "symmetry": "Bu (⊥ b)", "relative_intensity": 0, "raman_active": false, "kinetic_energy": "O 77%, Mn 20%", "motion": "turns SO₄ groups"}, {"frequency_cm-1": 87, "symmetry": "Au (∥ b)", "relative_intensity": 0, "raman_active": false, "kinetic_energy": "O 62%, Mn 35%"}, {"frequency_cm-1": 94, "symmetry": "Bg", "relative_intensity": null, "raman_active": true, "kinetic_energy": "O 81%, S 18%"}, {"frequency_cm-1": 120, "symmetry": "Bu (⊥ b)", "relative_intensity": 3, "raman_active": false, "kinetic_energy": "Mn 46%, O 45%"}, {"frequency_cm-1": 121, "symmetry": "Ag", "relative_intensity": null, "raman_active": true, "kinetic_energy": "O 76%, S 24%", "motion": "shifts SO₄ groups"}, {"frequency_cm-1": 142, "symmetry": "Bu (⊥ b)", "relative_intensity": 0, "raman_active": false, "kinetic_energy": "Mn 52%, O 46%"}, {"frequency_cm-1": 163, "symmetry": "Au (∥ b)", "relative_intensity": 0, "raman_active": false, "kinetic_energy": "Mn 59%, O 37%"}, {"frequency_cm-1": 169, "symmetry": "Bg", "relative_intensity": null, "raman_active": true, "kinetic_energy": "O 71%, S 16%"}, {"frequency_cm-1": 192, "symmetry": "Bu (⊥ b)", "relative_intensity": 6, "raman_active": false, "kinetic_energy": "O 51%, Mn 28%, H 21%", "motion": "shifts H₂O groups"}, {"frequency_cm-1": 203, "symmetry": "Bg", "relative_intensity": null, "raman_active": true, "kinetic_energy": "O 96%", "motion": "turns SO₄ groups"}, {"frequency_cm-1": 207, "symmetry": "Au (∥ b)", "relative_intensity": 5, "raman_active": false, "kinetic_energy": "Mn 71%, O 26%"}, {"frequency_cm-1": 208, "symmetry": "Ag", "relative_intensity": null, "raman_active": true, "kinetic_energy": "O 92%", "motion": "turns SO₄ groups"}, {"frequency_cm-1": 221, "symmetry": "Bg", "relative_intensity": null, "raman_active": true, "kinetic_energy": "O 77%", "motion": "shifts H₂O groups"}, {"frequency_cm-1": 252, "symmetry": "Bu (⊥ b)", "relative_intensity": 5, "raman_active": false, "kinetic_energy": "O 61%, Mn 30%"}, {"frequency_cm-1": 266, "symmetry": "Au (∥ b)", "relative_intensity": 2, "raman_active": false, "kinetic_energy": "Mn 66%, O 30%", "motion": "stretches Mn–O"}, {"frequency_cm-1": 267, "symmetry": "Bu (⊥ b)", "relative_intensity": 8, "raman_active": false, "kinetic_energy": "O 57%, Mn 36%", "motion": "stretches Mn–O"}, {"frequency_cm-1": 268, "symmetry": "Ag", "relative_intensity": null, "raman_active": true, "kinetic_energy": "O 89%", "motion": "shifts H₂O groups"}, {"frequency_cm-1": 297, "symmetry": "Bu (⊥ b)", "relative_intensity": 5, "raman_active": false, "kinetic_energy": "O 75%, Mn 17%", "motion": "shifts H₂O groups"}, {"frequency_cm-1": 302, "symmetry": "Au (∥ b)", "relative_intensity": 0, "raman_active": false, "kinetic_energy": "O 62%, Mn 31%", "motion": "shifts H₂O groups"}, {"frequency_cm-1": 303, "symmetry": "Bg", "relative_intensity": null, "raman_active": true, "kinetic_energy": "O 86%", "motion": "shifts H₂O groups"}, {"frequency_cm-1": 413, "symmetry": "Ag", "relative_intensity": null, "raman_active": true, "kinetic_energy": "O 100%", "motion": "bends SO₄ groups"}, {"frequency_cm-1": 418, "symmetry": "Au (∥ b)", "relative_intensity": 0, "raman_active": false, "kinetic_energy": "O 99%", "motion": "bends SO₄ groups"}, {"frequency_cm-1": 491, "symmetry": "Ag", "relative_intensity": null, "raman_active": true, "kinetic_energy": "O 99%", "motion": "bends SO₄ groups"}, {"frequency_cm-1": 507, "symmetry": "Au (∥ b)", "relative_intensity": 0, "raman_active": false, "kinetic_energy": "O 96%", "motion": "bends SO₄ groups"}, {"frequency_cm-1": 565, "symmetry": "Bg", "relative_intensity": null, "raman_active": true, "kinetic_energy": "H 44%, O 42%"}, {"frequency_cm-1": 569, "symmetry": "Bu (⊥ b)", "relative_intensity": 22, "raman_active": false, "kinetic_energy": "O 43%, H 40%, S 16%"}, {"frequency_cm-1": 597, "symmetry": "Bu (⊥ b)", "relative_intensity": 2, "raman_active": false, "kinetic_energy": "O 71%, S 25%", "motion": "bends SO₄ groups"}, {"frequency_cm-1": 608, "symmetry": "Bg", "relative_intensity": null, "raman_active": true, "kinetic_energy": "O 76%, S 23%", "motion": "bends SO₄ groups"}, {"frequency_cm-1": 611, "symmetry": "Au (∥ b)", "relative_intensity": 2, "raman_active": false, "kinetic_energy": "O 75%, S 23%", "motion": "bends SO₄ groups"}, {"frequency_cm-1": 612, "symmetry": "Ag", "relative_intensity": null, "raman_active": true, "kinetic_energy": "O 77%, S 23%", "motion": "bends SO₄ groups"}, {"frequency_cm-1": 672, "symmetry": "Bg", "relative_intensity": null, "raman_active": true, "kinetic_energy": "O 55%, H 37%"}, {"frequency_cm-1": 672, "symmetry": "Bu (⊥ b)", "relative_intensity": 2, "raman_active": false, "kinetic_energy": "O 50%, H 41%"}, {"frequency_cm-1": 854, "symmetry": "Bu (⊥ b)", "relative_intensity": 29, "raman_active": false, "kinetic_energy": "H 83%, O 16%", "motion": "turns H₂O groups"}, {"frequency_cm-1": 898, "symmetry": "Bg", "relative_intensity": null, "raman_active": true, "kinetic_energy": "H 89%", "motion": "turns H₂O groups"}, {"frequency_cm-1": 905, "symmetry": "Au (∥ b)", "relative_intensity": 0, "raman_active": false, "kinetic_energy": "H 98%", "motion": "turns H₂O groups"}, {"frequency_cm-1": 937, "symmetry": "Ag", "relative_intensity": null, "raman_active": true, "kinetic_energy": "H 98%", "motion": "turns H₂O groups"}, {"frequency_cm-1": 994, "symmetry": "Au (∥ b)", "relative_intensity": 4, "raman_active": false, "kinetic_energy": "O 95%", "motion": "stretches S–O symmetrically"}, {"frequency_cm-1": 997, "symmetry": "Ag", "relative_intensity": null, "raman_active": true, "kinetic_energy": "O 94%", "motion": "stretches S–O"}, {"frequency_cm-1": 1062, "symmetry": "Bg", "relative_intensity": null, "raman_active": true, "kinetic_energy": "O 54%, S 45%", "motion": "stretches S–O antisymmetrically"}, {"frequency_cm-1": 1067, "symmetry": "Bu (⊥ b)", "relative_intensity": 23, "raman_active": false, "kinetic_energy": "O 51%, S 42%", "motion": "stretches S–O antisymmetrically"}, {"frequency_cm-1": 1087, "symmetry": "Ag", "relative_intensity": null, "raman_active": true, "kinetic_energy": "O 60%, S 39%", "motion": "stretches S–O antisymmetrically"}, {"frequency_cm-1": 1107, "symmetry": "Au (∥ b)", "relative_intensity": 34, "raman_active": false, "kinetic_energy": "O 59%, S 40%", "motion": "stretches S–O antisymmetrically"}, {"frequency_cm-1": 1148, "symmetry": "Bu (⊥ b)", "relative_intensity": 41, "raman_active": false, "kinetic_energy": "O 55%, S 43%", "motion": "stretches S–O antisymmetrically"}, {"frequency_cm-1": 1194, "symmetry": "Bg", "relative_intensity": null, "raman_active": true, "kinetic_energy": "O 54%, S 44%", "motion": "stretches S–O antisymmetrically"}, {"frequency_cm-1": 1560, "symmetry": "Ag", "relative_intensity": null, "raman_active": true, "kinetic_energy": "H 94%", "motion": "bends H₂O groups"}, {"frequency_cm-1": 1571, "symmetry": "Au (∥ b)", "relative_intensity": 2, "raman_active": false, "kinetic_energy": "H 93%", "motion": "bends H₂O groups"}, {"frequency_cm-1": 3332, "symmetry": "Ag", "relative_intensity": null, "raman_active": true, "kinetic_energy": "H 96%", "motion": "stretches O–H symmetrically"}, {"frequency_cm-1": 3343, "symmetry": "Au (∥ b)", "relative_intensity": 16, "raman_active": false, "kinetic_energy": "H 96%", "motion": "stretches O–H symmetrically"}, {"frequency_cm-1": 3352, "symmetry": "Bu (⊥ b)", "relative_intensity": 100, "raman_active": false, "kinetic_energy": "H 92%", "motion": "stretches O–H antisymmetrically"}, {"frequency_cm-1": 3355, "symmetry": "Bg", "relative_intensity": null, "raman_active": true, "kinetic_energy": "H 92%", "motion": "stretches O–H antisymmetrically"}]}, "ground_state": {"method": "r²SCAN+U", "program": "dft", "energy_above_hull_meV_per_atom": 0, "magnetic_order": "antiferromagnetic"}, "notes_on_the_results": {"notes": ["The Born charges, as means over directions and each element's atoms, are 2.47 for Mn, 0.66 for H, 3.69 for S and −1.49 for O. A line's dipole needn't follow from the mean Born charges, since their principal values run from 0.34 to 1.27 for H and from −2.67 to −0.87 for O."]}, "run_times": {"this_property": ["r²SCAN+U finite-difference Γ-point phonons with their ground state (36 atoms, 24 k-points, spin-polarised): 4.8 min on 16 vCPUs (AMD EPYC).", "r²SCAN+U single point with Berry-phase polarisation, 28 runs (36 atoms, 36 k-points, spin-polarised): 9 to 27 s each on 16 vCPUs, summing to 9.7 min.", "HSE06 single point (36 atoms, 6 k-points, spin-polarised): 51 s on 16 vCPUs (Intel Xeon).", "HSE06 DFPT permittivity and Born charges with their ground state (36 atoms, 6 k-points, further k-points of its own for the field's response, spin-polarised): 4.8 min on 16 vCPUs (AMD EPYC).", "Together these used 5.4 vCPU-hours."]}}